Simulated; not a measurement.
{"formula": "Mn3Ru4Al", "space_group": "Pmmm", "property": "Bader charges", "method": {"name": "r²SCAN, with Bader's analysis of the density", "program": "our DFT code", "known_error": "In our tests on over 100 crystals, our DFT code's and VASP's mean charges of an element differed by 0.01 e in the median, and by about 0.3 e at most, in perchlorates, where our DFT code's match a calculation with all the electrons."}, "notes": ["Sites are numbered by element in the order of the structure's list, and are given only where an element's atoms differ by 0.05 e or more.", "A Bader charge is not an oxidation state: in a salt it's usually smaller, and in an alloy it also counts how the atoms share the space.", "Our own script averages the atoms' charges, and gives any maximum of the density on a bond between two like atoms of a non-metal or metalloid to those atoms.", "Electrons between the atoms, as in an electride, count as an atom's unless the density has a maximum there.", "The remaining notes are on the crystal's structure and ground state.", "r²SCAN can give a metal moments that are too large, or that the real one lacks, and can choose the wrong order.", "r²SCAN's large moments on Mn made several metals' volumes over 5% too large in our tests."], "structure": {"cell": {"a": 3.017, "b": 4.202, "c": 8.413}, "sites": [["Mn", "1a", 0, 0, 0], ["Mn", "2r", 0, 0.5, 0.2507], ["Ru", "1f", 0.5, 0.5, 0], ["Ru", "1h", 0.5, 0.5, 0.5], ["Ru", "2s", 0.5, 0, 0.2461], ["Al", "1c", 0, 0, 0.5]], "relaxed_in": "r²SCAN", "starting_structure": "a calculated one from the Alexandria database"}, "values": {"mean_charges_e": {"Mn": 0.71, "Ru": -1.02, "Al": 1.96}, "charges_of_unlike_sites_e": {"Ru1": -0.68, "Ru2": -1.41, "Ru3": -1.0}, "mean_basin_volumes_Å3": {"Mn": 10.0, "Ru": 17.8, "Al": 5.4}}, "ground_state": {"method": "r²SCAN", "program": "our DFT code", "energy_above_hull_meV_per_atom": 21, "magnetic_order": "ferrimagnetic"}, "run_times": {"this_property": ["Our DFT code, r²SCAN single point with Bader charges (8 atoms, 800 k-points, spin-polarised): 35 s on 16 vCPUs (AMD EPYC)."]}}